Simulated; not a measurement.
{"formula": "PdPtAu", "space_group": "P3m1", "property": "Bader charges", "method": {"name": "r²SCAN, with Bader's analysis of the density", "program": "our DFT code", "known_error": "In our tests on over 100 crystals, our DFT code's and VASP's mean charges of an element differed by 0.01 e in the median, and by about 0.3 e at most, in perchlorates, where our DFT code's match a calculation with all the electrons."}, "notes": ["A Bader charge is not an oxidation state: in a salt it's usually smaller, and in an alloy it also counts how the atoms share the space.", "Our own script averages the atoms' charges, and gives any maximum of the density on a bond between two like atoms of a non-metal or metalloid to those atoms.", "Electrons between the atoms, as in an electride, count as an atom's unless the density has a maximum there.", "The values leave out spin–orbit coupling."], "caution": "The crystal's structure or ground state is in some doubt; see the notes after the results.", "structure": {"cell": {"a": 2.807, "c": 6.97}, "sites": [["Pd", "1a", 0, 0, 0], ["Pt", "1b", "1/3", "2/3", 0.3242], ["Au", "1c", "2/3", "1/3", 0.6668]], "relaxed_in": "r²SCAN", "starting_structure": "a calculated one from the Materials Project"}, "values": {"mean_charges_e": {"Pd": 0.09, "Pt": -0.08, "Au": 0.0}, "mean_basin_volumes_Å3": {"Pd": 14.8, "Pt": 16.5, "Au": 16.4}}, "ground_state": {"method": "r²SCAN", "program": "our DFT code", "energy_above_hull_meV_per_atom": 61, "magnetic_order": "ferromagnetic", "kind_of_order_is_decided_in_this_method": false}, "notes_on_the_results": {"notes": ["The remaining notes are on the crystal's structure and ground state.", "The magnetic order is undecided, since the lowest states are too close to rank with confidence. DFT often gives a metal weak moments that the real one lacks, so this one's may not be real.", "The moments vanish in a run with spin–orbit coupling, so the magnetic order that is given may exist only without it."]}, "run_times": {"this_property": ["Our DFT code, r²SCAN single point with Bader charges (3 atoms, 4,608 k-points, spin-polarised): 1.7 min on 4 vCPUs (AMD EPYC)."]}}